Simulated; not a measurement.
{"formula": "C16H8Cl2N6NiO4", "space_group": "P-1", "property": "Bader charges", "method": {"name": "r²SCAN+rVV10, with Bader's analysis of the density", "program": "our DFT code", "known_error": "In our tests on over 100 crystals, our DFT code's and VASP's mean charges of an element differed by 0.01 e in the median, and by about 0.3 e at most, in perchlorates, where our DFT code's match a calculation with all the electrons."}, "notes": ["Sites are numbered by element in the order of the structure's list, and are given only where an element's atoms differ by 0.05 e or more.", "A Bader charge is not an oxidation state: in a salt it's usually smaller, and in an alloy it also counts how the atoms share the space.", "Our own script averages the atoms' charges, and gives any maximum of the density on a bond between two like atoms of a non-metal or metalloid to those atoms.", "The remaining notes are on the crystal's structure and ground state.", "Without a U, the gap in r²SCAN+rVV10 of a compound with moments on an open d shell can be several times too narrow.", "r²SCAN+rVV10 can choose the wrong magnetic order, or give one to a crystal that really has none."], "caution": "The crystal's structure or ground state is in some doubt; see the notes after the results.", "structure": {"cell": {"a": 3.531, "b": 6.153, "c": 17.35, "alpha": 90.42, "beta": 98.35, "gamma": 91.9}, "sites": [["Ni", "1a", 0, 0, 0], ["C", "2i", -0.016, 0.0361, 0.8266], ["C", "2i", 0.0622, 0.9474, 0.5765], ["C", "2i", 0.0952, 0.9365, 0.6625], ["C", "2i", 0.093, 0.8543, 0.4471], ["C", "2i", 0.0944, 0.8213, 0.236], ["C", "2i", 0.1607, 0.7937, 0.5246], ["C", "2i", 0.1775, 0.7363, 0.3771], ["C", "2i", 0.212, 0.6306, 0.2045], ["O", "2i", 0.2288, 0.7955, 0.705], ["O", "2i", 0.331, 0.5642, 0.3737], ["N", "2i", 0.0586, 0.8688, 0.3134], ["N", "2i", 0.0784, 0.8669, 0.1082], ["N", "2i", 0.1968, 0.6673, 0.1278], ["H", "2i", 0.0871, 0.874, 0.8277], ["H", "2i", 0.2857, 0.6414, 0.5441], ["H", "2i", 0.2742, 0.5659, 0.0865], ["H", "2i", 0.3054, 0.4796, 0.2307], ["Cl", "2i", 0.5423, 0.2475, 0.0401]], "relaxed_in": "r²SCAN+rVV10", "starting_structure": "a measured one from the Crystallography Open Database"}, "values": {"mean_charges_e": {"Ni": 1.19, "C": 0.54, "O": -1.18, "N": -0.98, "H": 0.25, "Cl": -0.66}, "charges_of_unlike_sites_e": {"C1": 0.56, "C2": -0.04, "C3": 1.48, "C4": -0.04, "C5": 0.39, "C6": 0.02, "C7": 1.49, "C8": 0.49, "N1": -1.32, "N2": -0.76, "N3": -0.85, "H1": 0.16, "H2": 0.16, "H3": 0.52, "H4": 0.18}, "mean_basin_volumes_Å3": {"Ni": 9.7, "C": 8.3, "O": 17.4, "N": 11.2, "H": 4.8, "Cl": 27.1}}, "ground_state": {"method": "r²SCAN+rVV10", "program": "our DFT code", "energy_above_hull_meV_per_atom": 230, "magnetic_order": "ferromagnetic", "kind_of_order_is_decided_in_this_method": false}, "notes_on_the_results": {"notes": ["The remaining notes are on the crystal's structure and ground state.", "The crystal's relaxation moved far from the starting structure.", "Its volume ends 6% smaller than in the measured structure from which it began. The calculation leaves out thermal and zero-point expansion.", "The magnetic order is undecided, since the lowest states are too close to rank with confidence."]}, "run_times": {"this_property": ["Our DFT code, r²SCAN+rVV10 single point with Bader charges (37 atoms, 120 k-points, spin-polarised): 75 s on 16 vCPUs (AMD EPYC)."]}}